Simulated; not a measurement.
{"formula": "MgAg2Sn", "space_group": "P4/mmm", "property": "electric field gradients and quadrupole couplings", "method": {"name": "r²SCAN", "program": "dft", "known_error": "In our tests on 74 crystals, 83 quadrupole couplings of various elements lay typically 10% from the measured ones, and within 25% four times in five, though small ones can be far off."}, "notes": ["The gradients are for atoms at rest. Vzz is the tensor's principal value of largest size. A coupling is the size of eQVzz/h, for the isotope's tabulated quadrupole moment Q (Stone, IAEA, INDC(NDS)-0833, 2021).", "Spin–orbit coupling is left out, which can move the gradients at and beside Sn. In our tests it moved some heavy elements' by next to nothing, and Bi's in Bi₂Se₃ by over half.", "The remaining notes are on the crystal's structure and ground state.", "r²SCAN puts grey tin, the reference for Sn, about 0.1 eV per atom too far below white tin, the metal (against the real difference in Mehl et al., arXiv:2010.07168). So a metal's formation energy can be about 0.1 eV too high for each Sn atom, as our fit to measured intermetallics also finds, with a wide scatter. That changes its energy above the hull only where elemental Sn is a competing phase."], "caution": "Some of these results are doubtful; see the notes after them.", "structure": {"cell": {"a": 3.571, "c": 6.184}, "sites": [["Mg", "1a", 0, 0, 0], ["Ag", "2h", 0.5, 0.5, 0.2324], ["Sn", "1b", 0, 0, 0.5]], "relaxed_in": "r²SCAN", "starting_structure": "a calculated one from the Alexandria database"}, "values": {"sites": {"Mg": {"Vzz_1e21_V_per_m2": 0.31, "asymmetry": 0.0, "Vzz_axis": "along c (towards a neighbouring Sn)", "isotope": "25Mg", "quadrupole_coupling_size_MHz": 1.48, "highest_NQR_line_MHz": 0.444}, "Ag": {"Vzz_1e21_V_per_m2": -5.54, "asymmetry": 0.0}, "Sn": {"Vzz_1e21_V_per_m2": -12.4, "asymmetry": 0.0}}}, "ground_state": {"method": "r²SCAN", "program": "dft", "energy_above_hull_meV_per_atom": 81, "magnetic_order": "none"}, "notes_on_the_results": {"notes": ["At Ag and Sn, a coarser mesh of k-points may change the gradient by up to a quarter, or by 0.04 × 10²¹ V/m² where it is small.", "The remaining notes are on the crystal's structure and ground state.", "Another structure of this formula, one from Alexandria in space group P4/mmm too but with its atoms arranged differently, lies 36 meV per atom below the crystal."]}, "run_times": {"this_property": ["r²SCAN single point with electric field gradients (4 atoms, 12,584 k-points): 9 s on 16 vCPUs (AMD EPYC).", "r²SCAN single point with electric field gradients (4 atoms, 5,054 k-points): 40 s on 4 vCPUs (Intel Xeon).", "Together these used 5.1 vCPU-minutes."]}}